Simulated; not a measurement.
{"formula": "Ce4N2Te2S", "space_group": "C2/m", "property": "a calculation that gave no result", "of": {"calculation": "magnetocrystalline anisotropy", "settings": {"functional": "r2SCAN", "self-consistent": false}}, "method": {"name": "magnetocrystalline anisotropy, for the crystal as relaxed in r²SCAN", "program": "dft"}, "notes": ["The remaining notes are on the crystal's structure and ground state.", "r²SCAN leaves the 4f electron of trivalent Ce at the Fermi level, which can make an insulator a metal. A partly filled 4f shell has several states in r²SCAN, and a calculation can end in one that is up to 0.1 eV per atom above the lowest.", "r²SCAN can give a metal moments that are too large, or that the real one lacks, and can choose the wrong order."], "caution": "The crystal's structure or ground state is in some doubt; see the notes after the results.", "structure": {"cell": {"a": 15.593, "b": 4.105, "c": 7.59, "beta": 110.03}, "sites": [["Ce", "4i", 0.2112, 0, 0.154], ["Ce", "4i", 0.4646, 0, 0.2342], ["N", "4i", 0.3256, 0, 0.0206], ["Te", "4i", 0.1326, 0, 0.5379], ["S", "2a", 0, 0, 0]], "relaxed_in": "r²SCAN", "starting_structure": "a calculated one from the Alexandria database"}, "ground_state": {"method": "r²SCAN", "program": "dft", "energy_above_hull_meV_per_atom": 0, "magnetic_order": "ferromagnetic", "kind_of_order_is_decided_in_this_method": false}, "notes_on_the_results": {"notes": ["The anisotropy is not settled, since the spins' response to spin–orbit coupling could not be solved.", "The remaining notes are on the crystal's structure and ground state.", "The magnetic order is undecided, since the lowest states are too close to rank with confidence."]}, "run_times": {"this_calculation": ["r²SCAN single point with force-theorem magnetic anisotropy, stopped by an error (9 atoms, 225 k-points, spin-polarised): 1.9 min on 16 vCPUs (Intel Xeon)."]}}